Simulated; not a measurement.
{"formula": "LaAgOTe", "space_group": "P4/nmm", "property": "orbital make-up of the electronic states", "method": {"name": "r²SCAN, with Löwdin's projections of the states", "program": "our DFT code", "known_error": "In our tests on 61 crystals, our DFT code and VASP agreed within 0.05 eV on a centre and 1 point on a share nine times in ten, but another choice of orbitals often changes a share by 10 to 60% of itself, and typically moves a centre by 0.1 eV, or by 0.3 for an early metal's d and 0.7 for a metal's p."}, "notes": ["Our DFT code projects the states on free atoms' orbitals, made orthogonal by Löwdin's method, and our own script averages over energy, so counts and shares are approximate.", "A shell's centre is the mean energy of the middle 80% of its filled states, over all its element's atoms, and its marks are the means around their 10% and 90% points. Its count includes its share of the bonds, so a formally empty shell has one too.", "What a shell has below the lowest energy that is counted, as in the 2s bands of N, O and F, is left out, so its count can be short.", "Energies are from the valence-band top, and states are counted down to −12 eV, or −17 for Te 5s. A shell may have gaps between its marks, so its centre is a mean and needn't be a level. Weight in a distant band can pull a mark far out, and the centre too.", "The shares of the highest filled and the lowest empty state are means over any states that are degenerate with them. Those within 0.3 eV can differ, since a flatter band nearby can outweigh that state.", "The rest of the states lies in shells that aren't named, such as most elements' outer s, or in no orbital, as between the atoms. Most metals' empty p shells aren't projected on, so their neighbours' counts and shares take in part of that weight.", "The d shell of La is wide enough to take in part of the neighbours' states, so its weight in the filled states can be too high.", "The f shell of La is empty in the free atom, so its count is mixed in from other states, and its weight in the filled states depends much on the projection.", "r²SCAN puts the empty f levels of La too low, so their share of the lowest empty states can be too high.", "These states are calculated without spin–orbit coupling, which would split Te 5p.", "The remaining notes are on the crystal's structure and ground state.", "r²SCAN puts Cu's and Ag's filled d levels too high, so such a compound's gap is typically 0.6 to 1.1 eV too narrow, and can close.", "With spin–orbit coupling a gap in r²SCAN is usually too narrow, so it needn't be nearer the real one than the gap without."], "structure": {"origin_choice": 2, "cell": {"a": 4.236, "c": 9.983}, "sites": [["Ag", "2a", 0.75, 0.25, 0], ["La", "2c", 0.25, 0.25, 0.3838], ["O", "2b", 0.75, 0.25, 0.5], ["Te", "2c", 0.25, 0.25, 0.802]], "relaxed_in": "r²SCAN", "starting_structure": "a calculated one, made by putting other elements into a structure from the Materials Project or the Crystallography Open Database and relaxing it with the learned potential PET-OMat"}, "values": {"filled_shells": {"Ag 4d": {"electrons_per_atom": 9.9, "centre_eV": -4.24, "lower_mark_eV": -5.1, "upper_mark_eV": -2.7}, "La 5d": {"electrons_per_atom": 1.3, "centre_eV": -3.81, "lower_mark_eV": -6.4, "upper_mark_eV": -1.6}, "La 4f": {"electrons_per_atom": 0.2, "centre_eV": -2.9, "lower_mark_eV": -4.1, "upper_mark_eV": -0.9}, "O 2p": {"electrons_per_atom": 4.7, "centre_eV": -3.63, "lower_mark_eV": -4.4, "upper_mark_eV": -2.7}, "Te 5s": {"electrons_per_atom": 1.8, "centre_eV": -11.1, "lower_mark_eV": -11.4, "upper_mark_eV": -8.6}, "Te 5p": {"electrons_per_atom": 4.8, "centre_eV": -2.45, "lower_mark_eV": -5.0, "upper_mark_eV": -0.7}}, "shares_within_0.3_eV_of_the_valence_band_top_percent": {"Te 5p": 74, "Ag 4d": 13, "La 5d": 5, "O 2p": 4, "La 4f": 2, "the rest": 2}, "shares_within_0.3_eV_of_the_conduction_band_bottom_percent": {"La 5d": 34, "La 4f": 19, "Te 5p": 6, "Te 5s": 4, "O 2p": 3, "Ag 4d": 2, "the rest": 32}, "shares_of_the_highest_filled_state_percent": {"Te 5p": 75, "Ag 4d": 12, "O 2p": 6, "La 5d": 4, "La 4f": 1, "the rest": 2}, "shares_of_the_lowest_empty_state_percent": {"La 5d": 49, "La 4f": 8, "Te 5s": 4, "O 2p": 4, "Te 5p": 4, "Ag 4d": 2, "the rest": 28}}, "ground_state": {"method": "r²SCAN", "program": "our DFT code", "energy_above_hull_meV_per_atom": 0, "magnetic_order": "none"}, "run_times": {"this_property": ["Our DFT code, r²SCAN single point with density of states (8 atoms, 108 k-points, 1,014-point k-mesh for the density of states): 8 s on 16 vCPUs (AMD EPYC)."]}}